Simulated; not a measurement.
{"formula": "Cu2CdSiS4", "space_group": "Pmn2_1", "property": "large polarons", "method": {"name": "r²SCAN, by Fröhlich's model and Feynman's solution of it, from the band masses, the Born charges and the vibrations at Γ", "program": "dft", "known_error": "In our tests on six simple semiconductors and halides, the electrons' coupling lay within 20% of the value that follows from measurements in five (listed by Devreese, arXiv:cond-mat/0004497) and was half of it in CuCl (whose measured phonon we took from memory), and holes, edges of d or f bands and compounds of Pb, Bi or Po weren't tested."}, "notes": ["Masses are in electron masses, at the polar phonons' energy from each band edge, and α is the Fröhlich coupling. The model leaves out short-range forces, which can trap a carrier whatever its α.", "Here k is in the reciprocal vectors of the cell that is given.", "The remaining notes are on the crystal's structure and ground state.", "r²SCAN puts Cu's and Ag's filled d levels too high, so such a compound's gap is typically 0.6 to 1.1 eV too narrow, and can close."], "caution": "Some of these results are doubtful; see the notes after them.", "values": {"electron_frohlich_coupling": 0.409, "electron_polaron_binding_meV": 14, "electron_polaron_mass_m_e": 0.25, "hole_frohlich_coupling": 0.848, "hole_polaron_binding_meV": 29, "hole_polaron_mass_m_e": 1.2, "mean_longitudinal_polar_phonon_meV": 33}, "structure": {"cell": {"a": 7.61, "b": 6.439, "c": 6.241}, "sites": [["Cu", "4b", 0.2485, 0.1752, 0], ["Cd", "2a", 0, 0.3469, 0.4969], ["Si", "2a", 0, 0.6809, 0.9934], ["S", "2a", 0, 0.3589, 0.9041], ["S", "2a", 0, 0.7086, 0.3359], ["S", "4b", 0.2238, 0.8405, 0.8653]], "relaxed_in": "r²SCAN", "starting_structure": "a calculated one from the Materials Project"}, "ground_state": {"method": "r²SCAN", "program": "dft", "energy_above_hull_meV_per_atom": 0, "magnetic_order": "none"}, "notes_on_the_results": {"notes": ["ε∞ is 6.74 and ε₀ is 9.22, and 1/ε∞ − 1/ε₀, as a mean over directions, is 0.0398. The longitudinal polar modes that screen most lie between 10 and 66 meV. One mean stands for them only roughly.", "Electrons, at Γ: the conductivity mass is 0.23, and α uses ⟨√m⟩² = 0.23. Summed over the polar modes, α is 0.41, and with a mean phonon of 33 meV the length √(ħ/2mω) is 22.5 Å. The polaron is bound by 13.5 meV, and its mass is 0.25.", "Holes, at Γ: the conductivity mass is 0.97, and α uses ⟨√m⟩² = 1.1. Summed over the polar modes, α is 0.85, and with a mean phonon of 34 meV the length √(ħ/2mω) is 10.3 Å. The polaron is bound by 28.8 meV, and its mass is 1.2. With the band's anisotropy, the coupling adds to the polaron's mass, to first order, as α = 1.17 would in a round band. By direction and band, the masses run from about 0.33 to 2.1 or more, so one mass stands for them only roughly. Another valley at the zone-boundary point k = (0, 0.5, 0), 0.07 eV further from the gap, is left out.", "Each band within 0.12 eV of an edge is calculated out to 0.4 Å⁻¹ from it, and interpolated smoothly between the calculated directions. The conductivity mass is from the carriers' mean squared speed in those bands, by Boltzmann's weights. Their kT is set to two fifths of the phonons' energy, so that a parabolic band's current would be carried at that energy.", "For the coupling and the range of masses, a band is taken as a parabola in each direction, which understates α and the polaron's mass where it flattens further out. Where it doesn't reach the phonons' energy, the parabola is fitted where it comes nearest to that, and is rough. In the coupling, a split-off band counts by its Boltzmann factor at 300 K, or is left out if it's over 0.04 eV away and flat in some direction. A polaron's mass is the conductivity mass times the factor that Feynman's whole solution gives for the ellipsoid that best fits its band.", "With so narrow a calculated gap, ε∞ and a light band's mass can be far off, and the polarons' values with them."]}, "run_times": {"this_property": ["r²SCAN DFPT Γ-point phonons, permittivity and Born charges with their ground state (16 atoms, 72 k-points, 576-point k-mesh for the field's response in a reduced basis): 9.7 min on 16 vCPUs (AMD EPYC).", "r²SCAN single point with band energies (16 atoms, 36 k-points, bands at 56 k-points): 11 s on 16 vCPUs (AMD EPYC).", "r²SCAN single point with band energies, 3 runs (16 atoms, 36 k-points, bands at 4 k-points): 32 to 34 s each on 4 vCPUs (AMD EPYC), summing to 99 s.", "Together these used 2.7 vCPU-hours."]}}